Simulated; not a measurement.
{"formula": "LaPd3S4", "space_group": "Pm-3n", "property": "plasma frequency and Fermi velocity", "method": {"name": "r²SCAN", "program": "The DFT code and BoltzTraP2 26.3.1", "known_error": "In our tests on 28 metals, its plasma frequencies missed the measured ones by 13% in the median and were mostly too high, most of all in the magnets Fe and FeSn, at 1.7 and 2.6 times the measured."}, "notes": ["BoltzTraP2 interpolated the bands from 85 irreducible k-points. The sums over the Fermi surface are at 300 K, without spin–orbit coupling. The plasma frequency is Drude's, unscreened. All electrons are taken to have one mean free path λ, which isn't calculated. Correlations that make electrons heavier are left out."], "structure": {"cell": {"a": 6.767}, "sites": [["La", "2a", 0, 0, 0], ["Pd", "6c", 0.25, 0, 0.5], ["S", "8e", 0.25, 0.25, 0.25]], "relaxed_in": "r²SCAN", "starting_structure": "a calculated one from the Materials Project"}, "values": {"plasma_frequency_eV": 2.37, "rms_fermi_velocity_1e5_m_per_s": 2.91, "resistivity_times_mean_free_path_1e-16_ohm_m2": 29.6}, "ground_state": {"method": "r²SCAN", "program": "dft", "energy_above_hull_meV_per_atom": 0, "magnetic_order": "none"}, "run_times": {"this_property": ["r²SCAN single point with band energies (16 atoms, 128 k-points, bands at 19 k-points): 10 s on 4 vCPUs (AMD EPYC).", "r²SCAN single point with band energies, 4 runs (16 atoms, 128 k-points): from 9 s (bands at 40 k-points) to 23 s (bands at 320 k-points) on 16 vCPUs (AMD EPYC), summing to 57 s.", "BoltzTraP2, band interpolation and Boltzmann transport, 3 runs (16 atoms, 6 bands): from 2 s (85 irreducible k-points) to 3 s (40 irreducible k-points) on 4 vCPUs (AMD EPYC), summing to 8 s.", "Together these used 16 vCPU-minutes."]}}